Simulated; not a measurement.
{"formula": "NaSmP2S6", "space_group": "P2_1/c", "property": "Bader charges", "method": {"name": "r²SCAN, with Bader's analysis of the density", "program": "our DFT code", "known_error": "In our tests on ten compounds of lanthanides with 4f in the core, our DFT code's charge on the lanthanide was 0.03 to 0.08 e higher than VASP's, and no other element's differed by more."}, "notes": ["Sites are numbered by element in the order of the structure's list, and are given only where an element's atoms differ by 0.05 e or more.", "A Bader charge is not an oxidation state: in a salt it's usually smaller, and in an alloy it also counts how the atoms share the space.", "Our own script averages the atoms' charges, and gives any maximum of the density on a bond between two like atoms of a non-metal or metalloid to those atoms.", "The remaining notes are on the crystal's structure and ground state.", "Sm is calculated as trivalent, with its 4f electrons held in the core, so their moment and levels are left out. Its PAW file is pslibrary's, regenerated with an added f projector that was set by agreement with VASP.", "Sm's empty 4f level may really lie below the conduction band, and narrow the gap.", "The gap in r²SCAN is usually too narrow, unless a real 4f level lies inside it."], "structure": {"cell": {"a": 11.722, "b": 7.356, "c": 11.123, "beta": 111.6}, "sites": [["Na", "4e", 0.1425, 0.1114, 0.3764], ["Sm", "4e", 0.3473, 0.611, 0.5898], ["P", "4e", 0.1926, 0.6147, 0.2456], ["P", "4e", 0.3243, 0.1031, 0.7484], ["S", "4e", 0.0869, 0.5056, 0.3316], ["S", "4e", 0.1215, 0.6991, 0.0607], ["S", "4e", 0.2189, 0.2037, 0.131], ["S", "4e", 0.3049, 0.6863, 0.8523], ["S", "4e", 0.4065, 0.1866, 0.9348], ["S", "4e", 0.4492, 0.5207, 0.1868]], "relaxed_in": "r²SCAN", "starting_structure": "a measured one from the Crystallography Open Database"}, "values": {"mean_charges_e": {"Na": 0.89, "Sm": 2.0, "P": 1.4, "S": -0.95}, "charges_of_unlike_sites_e": {"P1": 1.5, "P2": 1.3, "S1": -0.99, "S2": -0.91, "S3": -0.96, "S4": -0.98, "S5": -0.92, "S6": -0.91}, "mean_basin_volumes_Å3": {"Na": 10.1, "Sm": 17.9, "P": 10.5, "S": 29.0}}, "ground_state": {"method": "r²SCAN", "program": "our DFT code", "energy_above_hull_meV_per_atom": 0, "magnetic_order_without_4f_moments": "none"}, "run_times": {"this_property": ["Our DFT code, r²SCAN single point with Bader charges (40 atoms, 48 k-points): 33 s on 16 vCPUs (AMD EPYC)."]}}